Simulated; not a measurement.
{"material": "amorphous Ca₀.₆Al₀.₄O₁.₂ on GaN", "family": "amorphous insulators on GaN and silicon carbide", "design": {"channel": "GaN", "host": "Ca", "guest": "Al", "share": 0.4, "nitrogen": 0}, "what": "one periodic stack of amorphous Ca₀.₆Al₀.₄O₁.₂ and GaN(0001), with two interfaces", "formula": "Al22Ca33Ga120H18N120O75", "method": "Quenched from the melt with the learned potential PET-MAD, and partly relaxed in r²SCAN with the channel's inner planes held. The barriers use this stack's line-up, HSE06 edges for the channel, and dielectric-dependent PBE0 edges for the vibrating glass. The channel is two mirrored halves, whose backs are capped with hydrogen and face each other across a gap.", "check_against_measurements": {"summary": "Barriers for holes were compared with 18 photoemission values from three groups, mostly of simple oxides on GaN. A change of insulator within one group's values was 0.63 eV off, against 1.03 eV for predicting no change, but among the metal oxides alone it was hardly better than predicting no change. Barriers for electrons failed the same check (1.6 eV off, no better than no change), and oxynitrides, the interface's own dipole and the other properties are unchecked.", "properties": {"barrier for holes": {"bar": "missed, with an error in a change of 0.63 eV, where 0.5 was allowed and predicting no change gives 1.03", "least_change_taken_as_resolved": "0.65 eV"}}, "failed": {"barrier for electrons": "an error in a change of 1.63 eV, against a bar of 0.50 and 1.60 for predicting no change"}}, "known_limit": "Against 12 measured cases on GaN and SiC, ten of this method's conduction edges were within about 0.8 eV, as often high as low. MgO's was about 3 eV too low, and that of an oxide of Al and Ti 1.5 eV too high. So a change in the barrier for electrons between insulators was no better than predicting none.", "caveats": ["By our own rule, a cell is partly crystallised if its cations' strongest Bragg peak is over half a perfect crystal's. Glassy ones have 0.15 to 0.4 of it, and some lie between.", "The hybrid's gaps of these glasses can miss those of real films by about 2 eV either way. Silica's is 9.9 eV against a measured 8.9 (Afanas'ev and Stesmans, 2000), and MgO's barriers on GaN are 2.3 eV for holes and 0.1 for electrons, against a measured 1.2 and 2.8 (Supardan and colleagues, 2019)."], "quench_ps": 13.8, "partly_crystallised": false, "strongest_bragg_peak_of_the_cations": 0.206, "barriers_ev": {"electrons": 2.406, "holes": 0.432}, "r2scan_gap_at_one_k_point_ev": 1.473, "largest_force_left_ev_angstrom": 0.07, "structure_from_learned_potential": {"lattice_angstrom": [[9.567, 5.524, 0.0], [-9.567, 5.524, 0.0], [0.0, 0.0, 49.909]], "sites_fractional": [["Ga", 0.0042, 0.5001, 0.5628], ["Ga", 0.1701, 0.8332, 0.5589], ["Ga", 0.0001, 0.9978, 0.5614], ["Ga", 0.1706, 0.3343, 0.5651], ["Ga", 0.3345, 0.663, 0.5641], ["Ga", 0.3319, 0.1633, 0.5631], ["Ga", 0.5001, 0.4984, 0.5612], ["Ga", 0.669, 0.8345, 0.5549], ["Ga", 0.5009, 0.0015, 0.5635], ["Ga", 0.669, 0.3319, 0.5621], ["Ga", 0.8336, 0.6613, 0.5592], ["Ga", 0.8342, 0.1662, 0.5638], ["N", 0.1714, 0.6658, 0.5494], ["N", 0.3363, 0.001, 0.5484], ["N", 0.1669, 0.1666, 0.5503], ["N", 0.3334, 0.4989, 0.5492], ["N", 0.4997, 0.8325, 0.5503], ["N", 0.5003, 0.3305, 0.5498], ["N", 0.6682, 0.6662, 0.5486], ["N", 0.8356, 0.0007, 0.5484], ["N", 0.6674, 0.1648, 0.5497], ["N", 0.8354, 0.4962, 0.5483], ["N", 0.0001, 0.8309, 0.5481], ["N", 0.0033, 0.3323, 0.5506], ["Ga", 0.167, 0.6656, 0.5102], ["Ga", 0.3344, 0.0012, 0.5098], ["Ga", 0.1676, 0.1679, 0.5108], ["Ga", 0.3322, 0.4994, 0.5105], ["Ga", 0.4973, 0.8331, 0.5099], ["Ga", 0.5, 0.3322, 0.5104], ["Ga", 0.6665, 0.6649, 0.5089], ["Ga", 0.8355, 0.0024, 0.5092], ["Ga", 0.6669, 0.1664, 0.5106], ["Ga", 0.8338, 0.4985, 0.5097], ["Ga", 0.0002, 0.8336, 0.5094], ["Ga", 0.0011, 0.3333, 0.5111], ["N", 0.0, 0.5, 0.4973], ["N", 0.1667, 0.8333, 0.4973], ["N", 0.0, 0.0, 0.4973], ["N", 0.1667, 0.3333, 0.4973], ["N", 0.3333, 0.6667, 0.4973], ["N", 0.3333, 0.1667, 0.4973], ["N", 0.5, 0.5, 0.4973], ["N", 0.6667, 0.8333, 0.4973], ["N", 0.5, 0.0, 0.4973], ["N", 0.6667, 0.3333, 0.4973], ["N", 0.8333, 0.6667, 0.4973], ["N", 0.8333, 0.1667, 0.4973], ["Ga", 0.0, 0.5, 0.4581], ["Ga", 0.1667, 0.8333, 0.4581], ["Ga", 0.0, 0.0, 0.4581], ["Ga", 0.1667, 0.3333, 0.4581], ["Ga", 0.3333, 0.6667, 0.4581], ["Ga", 0.3333, 0.1667, 0.4581], ["Ga", 0.5, 0.5, 0.4581], ["Ga", 0.6667, 0.8333, 0.4581], ["Ga", 0.5, 0.0, 0.4581], ["Ga", 0.6667, 0.3333, 0.4581], ["Ga", 0.8333, 0.6667, 0.4581], ["Ga", 0.8333, 0.1667, 0.4581], ["N", 0.1667, 0.6667, 0.4453], ["N", 0.3333, 1.0, 0.4453], ["N", 0.1667, 0.1667, 0.4453], ["N", 0.3333, 0.5, 0.4453], ["N", 0.5, 0.8333, 0.4453], ["N", 0.5, 0.3333, 0.4453], ["N", 0.6667, 0.6667, 0.4453], ["N", 0.8333, 1.0, 0.4453], ["N", 0.6667, 0.1667, 0.4453], ["N", 0.8333, 0.5, 0.4453], ["N", 0.0, 0.8333, 0.4453], ["N", 1.0, 0.3333, 0.4453], ["Ga", 0.1667, 0.6667, 0.4061], ["Ga", 0.3333, 1.0, 0.4061], ["Ga", 0.1667, 0.1667, 0.4061], ["Ga", 0.3333, 0.5, 0.4061], ["Ga", 0.5, 0.8333, 0.4061], ["Ga", 0.5, 0.3333, 0.4061], ["Ga", 0.6667, 0.6667, 0.4061], ["Ga", 0.8333, 1.0, 0.4061], ["Ga", 0.6667, 0.1667, 0.4061], ["Ga", 0.8333, 0.5, 0.4061], ["Ga", 0.0, 0.8333, 0.4061], ["Ga", 1.0, 0.3333, 0.4061], ["N", 0.0, 0.5, 0.3932], ["N", 0.1667, 0.8333, 0.3932], ["N", 0.0, 0.0, 0.3932], ["N", 0.1667, 0.3333, 0.3932], ["N", 0.3333, 0.6667, 0.3932], ["N", 0.3333, 0.1667, 0.3932], ["N", 0.5, 0.5, 0.3932], ["N", 0.6667, 0.8333, 0.3932], ["N", 0.5, 0.0, 0.3932], ["N", 0.6667, 0.3333, 0.3932], ["N", 0.8333, 0.6667, 0.3932], ["N", 0.8333, 0.1667, 0.3932], ["Ga", 0.0, 0.5, 0.354], ["Ga", 0.1667, 0.8333, 0.354], ["Ga", 0.0, 0.0, 0.354], ["Ga", 0.1667, 0.3333, 0.354], ["Ga", 0.3333, 0.6667, 0.354], ["Ga", 0.3333, 0.1667, 0.354], ["Ga", 0.5, 0.5, 0.354], ["Ga", 0.6667, 0.8333, 0.354], ["Ga", 0.5, 0.0, 0.354], ["Ga", 0.6667, 0.3333, 0.354], ["Ga", 0.8333, 0.6667, 0.354], ["Ga", 0.8333, 0.1667, 0.354], ["N", 0.1667, 0.6667, 0.3412], ["N", 0.3333, 1.0, 0.3412], ["N", 0.1667, 0.1667, 0.3412], ["N", 0.3333, 0.5, 0.3412], ["N", 0.5, 0.8333, 0.3412], ["N", 0.5, 0.3333, 0.3412], ["N", 0.6667, 0.6667, 0.3412], ["N", 0.8333, 1.0, 0.3412], ["N", 0.6667, 0.1667, 0.3412], ["N", 0.8333, 0.5, 0.3412], ["N", 0.0, 0.8333, 0.3412], ["N", 1.0, 0.3333, 0.3412], ["H", 0.3333, 1.0, 0.3208], ["H", 0.1667, 0.1667, 0.3208], ["H", 0.3333, 0.5, 0.3208], ["H", 0.5, 0.8333, 0.3208], ["H", 0.6667, 0.6667, 0.3208], ["H", 0.6667, 0.1667, 0.3208], ["H", 0.8333, 0.5, 0.3208], ["H", 0.0, 0.8333, 0.3208], ["H", 1.0, 0.3333, 0.3208], ["Ga", 0.0009, 0.499, 0.0021], ["Ga", 0.1712, 0.833, 0.9991], ["Ga", 0.0072, 0.9977, 0.9957], ["Ga", 0.1665, 0.33, 0.0031], ["Ga", 0.3352, 0.6645, 0.0084], ["Ga", 0.3369, 0.1685, 0.0001], ["Ga", 0.5, 0.4968, 0.0032], ["Ga", 0.6653, 0.8195, 0.9972], ["Ga", 0.5041, 0.999, 0.9968], ["Ga", 0.6674, 0.3391, 0.9981], ["Ga", 0.8418, 0.6676, 0.0013], ["Ga", 0.8367, 0.1727, 0.9996], ["N", 0.1685, 0.6668, 0.0139], ["N", 0.338, 0.9993, 0.0113], ["N", 0.1662, 0.1625, 0.0131], ["N", 0.332, 0.4975, 0.0155], ["N", 0.5043, 0.8325, 0.012], ["N", 0.5014, 0.3306, 0.0142], ["N", 0.6713, 0.6629, 0.0136], ["N", 0.8345, 0.9991, 0.0093], ["N", 0.6675, 0.1677, 0.0112], ["N", 0.8355, 0.4976, 0.0138], ["N", 0.0076, 0.8367, 0.0128], ["N", 0.001, 0.3332, 0.0139], ["Ga", 0.165, 0.6672, 0.0533], ["Ga", 0.3344, 0.0001, 0.0511], ["Ga", 0.166, 0.1643, 0.0519], ["Ga", 0.3332, 0.4981, 0.0542], ["Ga", 0.5038, 0.8366, 0.0522], ["Ga", 0.5005, 0.3321, 0.0525], ["Ga", 0.6679, 0.667, 0.0523], ["Ga", 0.8345, 0.9999, 0.0502], ["Ga", 0.6668, 0.1675, 0.0509], ["Ga", 0.8323, 0.4991, 0.0523], ["Ga", 0.0013, 0.8349, 0.0517], ["Ga", 0.9994, 0.3328, 0.0528], ["N", 0.0, 0.5, 0.0649], ["N", 0.1667, 0.8333, 0.0649], ["N", 0.0, 0.0, 0.0649], ["N", 0.1667, 0.3333, 0.0649], ["N", 0.3333, 0.6667, 0.0649], ["N", 0.3333, 0.1667, 0.0649], ["N", 0.5, 0.5, 0.0649], ["N", 0.6667, 0.8333, 0.0649], ["N", 0.5, 0.0, 0.0649], ["N", 0.6667, 0.3333, 0.0649], ["N", 0.8333, 0.6667, 0.0649], ["N", 0.8333, 0.1667, 0.0649], ["Ga", 0.0, 0.5, 0.1041], ["Ga", 0.1667, 0.8333, 0.1041], ["Ga", 0.0, 0.0, 0.1041], ["Ga", 0.1667, 0.3333, 0.1041], ["Ga", 0.3333, 0.6667, 0.1041], ["Ga", 0.3333, 0.1667, 0.1041], ["Ga", 0.5, 0.5, 0.1041], ["Ga", 0.6667, 0.8333, 0.1041], ["Ga", 0.5, 0.0, 0.1041], ["Ga", 0.6667, 0.3333, 0.1041], ["Ga", 0.8333, 0.6667, 0.1041], ["Ga", 0.8333, 0.1667, 0.1041], ["N", 0.1667, 0.6667, 0.1169], ["N", 0.3333, 1.0, 0.1169], ["N", 0.1667, 0.1667, 0.1169], ["N", 0.3333, 0.5, 0.1169], ["N", 0.5, 0.8333, 0.1169], ["N", 0.5, 0.3333, 0.1169], ["N", 0.6667, 0.6667, 0.1169], ["N", 0.8333, 1.0, 0.1169], ["N", 0.6667, 0.1667, 0.1169], ["N", 0.8333, 0.5, 0.1169], ["N", 0.0, 0.8333, 0.1169], ["N", 1.0, 0.3333, 0.1169], ["Ga", 0.1667, 0.6667, 0.1561], ["Ga", 0.3333, 1.0, 0.1561], ["Ga", 0.1667, 0.1667, 0.1561], ["Ga", 0.3333, 0.5, 0.1561], ["Ga", 0.5, 0.8333, 0.1561], ["Ga", 0.5, 0.3333, 0.1561], ["Ga", 0.6667, 0.6667, 0.1561], ["Ga", 0.8333, 1.0, 0.1561], ["Ga", 0.6667, 0.1667, 0.1561], ["Ga", 0.8333, 0.5, 0.1561], ["Ga", 0.0, 0.8333, 0.1561], ["Ga", 1.0, 0.3333, 0.1561], ["N", 0.0, 0.5, 0.1689], ["N", 0.1667, 0.8333, 0.1689], ["N", 0.0, 0.0, 0.1689], ["N", 0.1667, 0.3333, 0.1689], ["N", 0.3333, 0.6667, 0.1689], ["N", 0.3333, 0.1667, 0.1689], ["N", 0.5, 0.5, 0.1689], ["N", 0.6667, 0.8333, 0.1689], ["N", 0.5, 0.0, 0.1689], ["N", 0.6667, 0.3333, 0.1689], ["N", 0.8333, 0.6667, 0.1689], ["N", 0.8333, 0.1667, 0.1689], ["Ga", 0.0, 0.5, 0.2082], ["Ga", 0.1667, 0.8333, 0.2082], ["Ga", 0.0, 0.0, 0.2082], ["Ga", 0.1667, 0.3333, 0.2082], ["Ga", 0.3333, 0.6667, 0.2082], ["Ga", 0.3333, 0.1667, 0.2082], ["Ga", 0.5, 0.5, 0.2082], ["Ga", 0.6667, 0.8333, 0.2082], ["Ga", 0.5, 0.0, 0.2082], ["Ga", 0.6667, 0.3333, 0.2082], ["Ga", 0.8333, 0.6667, 0.2082], ["Ga", 0.8333, 0.1667, 0.2082], ["N", 0.1667, 0.6667, 0.221], ["N", 0.3333, 1.0, 0.221], ["N", 0.1667, 0.1667, 0.221], ["N", 0.3333, 0.5, 0.221], ["N", 0.5, 0.8333, 0.221], ["N", 0.5, 0.3333, 0.221], ["N", 0.6667, 0.6667, 0.221], ["N", 0.8333, 1.0, 0.221], ["N", 0.6667, 0.1667, 0.221], ["N", 0.8333, 0.5, 0.221], ["N", 0.0, 0.8333, 0.221], ["N", 1.0, 0.3333, 0.221], ["H", 0.3333, 1.0, 0.2414], ["H", 0.1667, 0.1667, 0.2414], ["H", 0.3333, 0.5, 0.2414], ["H", 0.5, 0.8333, 0.2414], ["H", 0.6667, 0.6667, 0.2414], ["H", 0.6667, 0.1667, 0.2414], ["H", 0.8333, 0.5, 0.2414], ["H", 0.0, 0.8333, 0.2414], ["H", 1.0, 0.3333, 0.2414], ["O", 0.4409, 0.8395, 0.8153], ["Ca", 0.1111, 0.9481, 0.6715], ["Al", 0.8432, 0.5007, 0.6111], ["O", 0.1976, 0.3453, 0.6021], ["Al", 0.1546, 0.6711, 0.6927], ["Al", 0.0109, 0.6541, 0.951], ["O", 0.8671, 0.1835, 0.66], ["O", 0.5242, 0.3816, 0.7227], ["O", 0.3992, 0.83, 0.7617], ["Al", 0.0332, 0.3621, 0.9506], ["Ca", 0.3664, 0.7984, 0.8635], ["O", 0.1852, 0.5748, 0.8511], ["O", 0.0823, 0.3953, 0.9175], ["O", 0.332, 0.6438, 0.6009], ["O", 0.2139, 0.3536, 0.8224], ["O", 0.1206, 0.245, 0.7733], ["O", 0.4138, 0.397, 0.7734], ["Ca", 0.7753, 0.7456, 0.7157], ["O", 0.4633, 0.4865, 0.968], ["Ca", 0.5765, 0.6976, 0.8874], ["Al", 0.2815, 0.4894, 0.8464], ["O", 0.802, 0.001, 0.9059], ["Ca", 0.9258, 0.6366, 0.7824], ["Al", 0.9965, 0.8217, 0.6071], ["O", 0.0126, 0.9907, 0.9588], ["O", 0.7788, 0.9499, 0.707], ["O", 0.8267, 0.14, 0.5991], ["Ca", 0.0484, 0.6435, 0.8361], ["Ca", 0.9743, 0.1658, 0.8103], ["O", 0.0433, 0.9955, 0.8272], ["Ca", 0.4621, 0.003, 0.6764], ["O", 0.771, 0.155, 0.791], ["O", 0.2331, 0.8873, 0.849], ["O", 0.1434, 0.025, 0.8932], ["Al", 0.7746, 0.007, 0.8711], ["O", 0.3625, 0.1044, 0.7712], ["Ca", 0.6737, 0.1321, 0.6288], ["O", 0.1681, 0.3406, 0.9659], ["O", 0.8663, 0.2166, 0.9614], ["O", 0.5146, 0.9923, 0.9601], ["Al", 0.3522, 0.5027, 0.613], ["O", 0.9814, 0.9644, 0.5976], ["Ca", 0.6753, 0.7579, 0.6438], ["Ca", 0.3507, 0.5619, 0.6834], ["Al", 0.8762, 0.6122, 0.8912], ["O", 0.9853, 0.7701, 0.8706], ["O", 0.298, 0.4293, 0.7226], ["Al", 0.9222, 0.8359, 0.8422], ["O", 0.3267, 0.1889, 0.9638], ["O", 0.6894, 0.3545, 0.5991], ["O", 0.7912, 0.4082, 0.7048], ["O", 0.8899, 0.6645, 0.7403], ["O", 0.4771, 0.9949, 0.5998], ["O", 0.2176, 0.3749, 0.874], ["O", 0.6635, 0.3589, 0.962], ["Ca", 0.4955, 0.3277, 0.6222], ["Ca", 0.2261, 0.9803, 0.81], ["O", 0.6651, 0.7875, 0.9616], ["Ca", 0.2688, 0.6004, 0.7411], ["O", 0.8867, 0.1602, 0.8542], ["O", 0.5298, 0.0621, 0.7201], ["O", 0.5944, 0.9032, 0.8662], ["O", 0.1597, 0.5685, 0.666], ["Al", 0.4633, 0.4806, 0.7379], ["Al", 0.2588, 0.4527, 0.9058], ["O", 0.7351, 0.6397, 0.6735], ["O", 0.5004, 0.5085, 0.5973], ["O", 0.1659, 0.8491, 0.5963], ["Al", 0.445, 0.263, 0.7898], ["Ca", 0.6628, 0.573, 0.9457], ["O", 0.8006, 0.8636, 0.8595], ["Ca", 0.6169, 0.3961, 0.6818], ["O", 0.8716, 0.661, 0.9656], ["Al", 0.1739, 0.8945, 0.8806], ["O", 0.8487, 0.658, 0.5965], ["Ca", 0.9894, 0.1437, 0.6246], ["O", 0.3677, 0.6377, 0.9067], ["Al", 0.3117, 0.7364, 0.7917], ["Al", 0.3268, 0.9913, 0.6128], ["O", 0.9932, 0.773, 0.6392], ["Al", 0.9065, 0.5227, 0.7292], ["Ca", 0.1796, 0.6827, 0.6271], ["O", 0.8419, 0.4908, 0.6463], ["Ca", 0.707, 0.4445, 0.8345], ["Ca", 0.6038, 0.7882, 0.8274], ["O", 0.1564, 0.7476, 0.7949], ["O", 0.1725, 0.803, 0.9621], ["Ca", 0.9355, 0.3876, 0.6763], ["O", 0.343, 0.371, 0.92], ["O", 0.5469, 0.661, 0.7312], ["O", 0.0721, 0.5503, 0.7192], ["O", 0.3873, 0.2165, 0.8229], ["Al", 0.7992, 0.3246, 0.7885], ["O", 0.3294, 0.7692, 0.7033], ["O", 0.4184, 0.5158, 0.6457], ["Ca", 0.5379, 0.035, 0.7893], ["O", 0.4632, 0.6011, 0.8484], ["Ca", 0.6594, 0.1914, 0.941], ["O", 0.2899, 0.8875, 0.9039], ["O", 0.6222, 0.3002, 0.7894], ["O", 0.2861, 0.9255, 0.6452], ["O", 0.5457, 0.2133, 0.6533], ["Ca", 0.6294, 0.2711, 0.7377], ["Ca", 0.217, 0.1998, 0.737], ["O", 0.7419, 0.6424, 0.9028], ["O", 0.8979, 0.9551, 0.6556], ["Ca", 0.2102, 0.0073, 0.9369], ["Ca", 0.9159, 0.884, 0.9033], ["O", 0.9959, 0.656, 0.917], ["O", 0.0259, 0.5089, 0.9644], ["O", 0.843, 0.6868, 0.8216], ["O", 0.0269, 0.7178, 0.6871], ["O", 0.3326, 0.1437, 0.6001], ["O", 0.2101, 0.0376, 0.7098], ["Ca", 0.8186, 0.9974, 0.9488], ["Al", 0.798, 0.0131, 0.6741], ["Ca", 0.2178, 0.188, 0.8549], ["Ca", 0.31, 0.948, 0.736], ["Ca", 0.5672, 0.8822, 0.7257], ["Al", 0.3249, 0.3407, 0.9534], ["O", 0.9998, 0.519, 0.5993], ["O", 0.2825, 0.5648, 0.7849], ["Ca", 0.9941, 0.3717, 0.8732], ["Ca", 0.3569, 0.7937, 0.9345], ["Al", 0.8919, 0.6505, 0.6632], ["O", 0.8848, 0.4503, 0.8131], ["Al", 0.2559, 0.393, 0.7883], ["O", 0.6228, 0.9255, 0.6597], ["O", 0.856, 0.4165, 0.7583], ["O", 0.8452, 0.4739, 0.8705]]}, "structure_after_r2scan": {"lattice_angstrom": [[9.567, 5.524, 0.0], [-9.567, 5.524, 0.0], [0.0, 0.0, 49.909]], "sites_fractional": [["Ga", 0.0019, 0.4998, 0.5631], ["Ga", 0.1671, 0.8334, 0.5598], ["Ga", 0.9976, 0.0003, 0.5615], ["Ga", 0.1672, 0.3335, 0.5639], ["Ga", 0.3328, 0.6617, 0.5645], ["Ga", 0.3301, 0.1637, 0.5632], ["Ga", 0.498, 0.4986, 0.5614], ["Ga", 0.6675, 0.8346, 0.5554], ["Ga", 0.498, 0.0012, 0.564], ["Ga", 0.667, 0.3328, 0.5626], ["Ga", 0.833, 0.6625, 0.5591], ["Ga", 0.8317, 0.1666, 0.564], ["N", 0.1698, 0.6665, 0.5499], ["N", 0.3334, 0.0002, 0.5487], ["N", 0.1654, 0.1663, 0.5499], ["N", 0.3318, 0.4993, 0.5489], ["N", 0.4977, 0.8322, 0.5506], ["N", 0.4987, 0.3309, 0.5498], ["N", 0.6667, 0.6663, 0.5486], ["N", 0.8331, 0.0016, 0.5483], ["N", 0.6645, 0.165, 0.55], ["N", 0.8339, 0.4966, 0.5483], ["N", 0.9991, 0.833, 0.5482], ["N", 0.0003, 0.3327, 0.5503], ["Ga", 0.1669, 0.6658, 0.5106], ["Ga", 0.3339, 0.001, 0.5102], ["Ga", 0.1675, 0.1677, 0.5107], ["Ga", 0.3321, 0.4996, 0.5104], ["Ga", 0.4969, 0.8331, 0.5103], ["Ga", 0.4998, 0.3322, 0.5107], ["Ga", 0.6663, 0.665, 0.5091], ["Ga", 0.8352, 0.0025, 0.5094], ["Ga", 0.6665, 0.1665, 0.511], ["Ga", 0.8336, 0.4983, 0.5098], ["Ga", 0.0004, 0.834, 0.5096], ["Ga", 0.0005, 0.3334, 0.5111], ["N", 0.0, 0.5, 0.4973], ["N", 0.1667, 0.8333, 0.4973], ["N", 0.0, 0.0, 0.4973], ["N", 0.1667, 0.3333, 0.4973], ["N", 0.3333, 0.6667, 0.4973], ["N", 0.3333, 0.1667, 0.4973], ["N", 0.5, 0.5, 0.4973], ["N", 0.6667, 0.8333, 0.4973], ["N", 0.5, 0.0, 0.4973], ["N", 0.6667, 0.3333, 0.4973], ["N", 0.8333, 0.6667, 0.4973], ["N", 0.8333, 0.1667, 0.4973], ["Ga", 0.0, 0.5, 0.4581], ["Ga", 0.1667, 0.8333, 0.4581], ["Ga", 0.0, 0.0, 0.4581], ["Ga", 0.1667, 0.3333, 0.4581], ["Ga", 0.3333, 0.6667, 0.4581], ["Ga", 0.3333, 0.1667, 0.4581], ["Ga", 0.5, 0.5, 0.4581], ["Ga", 0.6667, 0.8333, 0.4581], ["Ga", 0.5, 0.0, 0.4581], ["Ga", 0.6667, 0.3333, 0.4581], ["Ga", 0.8333, 0.6667, 0.4581], ["Ga", 0.8333, 0.1667, 0.4581], ["N", 0.1667, 0.6667, 0.4453], ["N", 0.3333, 1.0, 0.4453], ["N", 0.1667, 0.1667, 0.4453], ["N", 0.3333, 0.5, 0.4453], ["N", 0.5, 0.8333, 0.4453], ["N", 0.5, 0.3333, 0.4453], ["N", 0.6667, 0.6667, 0.4453], ["N", 0.8333, 1.0, 0.4453], ["N", 0.6667, 0.1667, 0.4453], ["N", 0.8333, 0.5, 0.4453], ["N", 0.0, 0.8333, 0.4453], ["N", 1.0, 0.3333, 0.4453], ["Ga", 0.1667, 0.6667, 0.4061], ["Ga", 0.3333, 1.0, 0.4061], ["Ga", 0.1667, 0.1667, 0.4061], ["Ga", 0.3333, 0.5, 0.4061], ["Ga", 0.5, 0.8333, 0.4061], ["Ga", 0.5, 0.3333, 0.4061], ["Ga", 0.6667, 0.6667, 0.4061], ["Ga", 0.8333, 1.0, 0.4061], ["Ga", 0.6667, 0.1667, 0.4061], ["Ga", 0.8333, 0.5, 0.4061], ["Ga", 0.0, 0.8333, 0.4061], ["Ga", 1.0, 0.3333, 0.4061], ["N", 0.0, 0.5, 0.3932], ["N", 0.1667, 0.8333, 0.3932], ["N", 0.0, 0.0, 0.3932], ["N", 0.1667, 0.3333, 0.3932], ["N", 0.3333, 0.6667, 0.3932], ["N", 0.3333, 0.1667, 0.3932], ["N", 0.5, 0.5, 0.3932], ["N", 0.6667, 0.8333, 0.3932], ["N", 0.5, 0.0, 0.3932], ["N", 0.6667, 0.3333, 0.3932], ["N", 0.8333, 0.6667, 0.3932], ["N", 0.8333, 0.1667, 0.3932], ["Ga", 0.0, 0.5, 0.354], ["Ga", 0.1667, 0.8333, 0.354], ["Ga", 0.0, 0.0, 0.354], ["Ga", 0.1667, 0.3333, 0.354], ["Ga", 0.3333, 0.6667, 0.354], ["Ga", 0.3333, 0.1667, 0.354], ["Ga", 0.5, 0.5, 0.354], ["Ga", 0.6667, 0.8333, 0.354], ["Ga", 0.5, 0.0, 0.354], ["Ga", 0.6667, 0.3333, 0.354], ["Ga", 0.8333, 0.6667, 0.354], ["Ga", 0.8333, 0.1667, 0.354], ["N", 0.1667, 0.6667, 0.3412], ["N", 0.3333, 1.0, 0.3412], ["N", 0.1667, 0.1667, 0.3412], ["N", 0.3333, 0.5, 0.3412], ["N", 0.5, 0.8333, 0.3412], ["N", 0.5, 0.3333, 0.3412], ["N", 0.6667, 0.6667, 0.3412], ["N", 0.8333, 1.0, 0.3412], ["N", 0.6667, 0.1667, 0.3412], ["N", 0.8333, 0.5, 0.3412], ["N", 0.0, 0.8333, 0.3412], ["N", 1.0, 0.3333, 0.3412], ["H", 0.3333, 1.0, 0.3208], ["H", 0.1667, 0.1667, 0.3208], ["H", 0.3333, 0.5, 0.3208], ["H", 0.5, 0.8333, 0.3208], ["H", 0.6667, 0.6667, 0.3208], ["H", 0.6667, 0.1667, 0.3208], ["H", 0.8333, 0.5, 0.3208], ["H", 0.0, 0.8333, 0.3208], ["H", 1.0, 0.3333, 0.3208], ["Ga", 0.9995, 0.5022, 0.002], ["Ga", 0.1688, 0.8357, 0.9986], ["Ga", 0.0026, 0.0003, 0.9957], ["Ga", 0.1651, 0.3326, 0.0029], ["Ga", 0.334, 0.6663, 0.0077], ["Ga", 0.3348, 0.1713, 0.9994], ["Ga", 0.4985, 0.4984, 0.0026], ["Ga", 0.663, 0.8215, 0.9978], ["Ga", 0.5035, 0.0021, 0.9966], ["Ga", 0.6661, 0.3413, 0.9978], ["Ga", 0.8398, 0.6695, 0.0014], ["Ga", 0.8356, 0.1764, 0.0], ["N", 0.1678, 0.67, 0.0136], ["N", 0.3364, 0.0019, 0.0109], ["N", 0.1642, 0.1648, 0.0129], ["N", 0.3312, 0.4995, 0.0152], ["N", 0.5023, 0.8348, 0.0122], ["N", 0.4995, 0.3323, 0.0139], ["N", 0.6692, 0.6638, 0.0137], ["N", 0.832, 0.0016, 0.0099], ["N", 0.6661, 0.1703, 0.0115], ["N", 0.8342, 0.4997, 0.0139], ["N", 0.0061, 0.8397, 0.0127], ["N", 0.0008, 0.3369, 0.014], ["Ga", 0.165, 0.6676, 0.0529], ["Ga", 0.3341, 0.0006, 0.0507], ["Ga", 0.1658, 0.1646, 0.0516], ["Ga", 0.3332, 0.4985, 0.0538], ["Ga", 0.5033, 0.8367, 0.052], ["Ga", 0.5003, 0.3323, 0.0521], ["Ga", 0.6676, 0.6668, 0.0522], ["Ga", 0.8342, 0.0004, 0.0502], ["Ga", 0.6663, 0.1677, 0.0509], ["Ga", 0.8319, 0.4992, 0.0522], ["Ga", 0.0012, 0.8353, 0.0515], ["Ga", 0.9995, 0.3333, 0.0527], ["N", 0.0, 0.5, 0.0649], ["N", 0.1667, 0.8333, 0.0649], ["N", 0.0, 0.0, 0.0649], ["N", 0.1667, 0.3333, 0.0649], ["N", 0.3333, 0.6667, 0.0649], ["N", 0.3333, 0.1667, 0.0649], ["N", 0.5, 0.5, 0.0649], ["N", 0.6667, 0.8333, 0.0649], ["N", 0.5, 0.0, 0.0649], ["N", 0.6667, 0.3333, 0.0649], ["N", 0.8333, 0.6667, 0.0649], ["N", 0.8333, 0.1667, 0.0649], ["Ga", 0.0, 0.5, 0.1041], ["Ga", 0.1667, 0.8333, 0.1041], ["Ga", 0.0, 0.0, 0.1041], ["Ga", 0.1667, 0.3333, 0.1041], ["Ga", 0.3333, 0.6667, 0.1041], ["Ga", 0.3333, 0.1667, 0.1041], ["Ga", 0.5, 0.5, 0.1041], ["Ga", 0.6667, 0.8333, 0.1041], ["Ga", 0.5, 0.0, 0.1041], ["Ga", 0.6667, 0.3333, 0.1041], ["Ga", 0.8333, 0.6667, 0.1041], ["Ga", 0.8333, 0.1667, 0.1041], ["N", 0.1667, 0.6667, 0.1169], ["N", 0.3333, 1.0, 0.1169], ["N", 0.1667, 0.1667, 0.1169], ["N", 0.3333, 0.5, 0.1169], ["N", 0.5, 0.8333, 0.1169], ["N", 0.5, 0.3333, 0.1169], ["N", 0.6667, 0.6667, 0.1169], ["N", 0.8333, 1.0, 0.1169], ["N", 0.6667, 0.1667, 0.1169], ["N", 0.8333, 0.5, 0.1169], ["N", 0.0, 0.8333, 0.1169], ["N", 1.0, 0.3333, 0.1169], ["Ga", 0.1667, 0.6667, 0.1561], ["Ga", 0.3333, 1.0, 0.1561], ["Ga", 0.1667, 0.1667, 0.1561], ["Ga", 0.3333, 0.5, 0.1561], ["Ga", 0.5, 0.8333, 0.1561], ["Ga", 0.5, 0.3333, 0.1561], ["Ga", 0.6667, 0.6667, 0.1561], ["Ga", 0.8333, 1.0, 0.1561], ["Ga", 0.6667, 0.1667, 0.1561], ["Ga", 0.8333, 0.5, 0.1561], ["Ga", 0.0, 0.8333, 0.1561], ["Ga", 1.0, 0.3333, 0.1561], ["N", 0.0, 0.5, 0.1689], ["N", 0.1667, 0.8333, 0.1689], ["N", 0.0, 0.0, 0.1689], ["N", 0.1667, 0.3333, 0.1689], ["N", 0.3333, 0.6667, 0.1689], ["N", 0.3333, 0.1667, 0.1689], ["N", 0.5, 0.5, 0.1689], ["N", 0.6667, 0.8333, 0.1689], ["N", 0.5, 0.0, 0.1689], ["N", 0.6667, 0.3333, 0.1689], ["N", 0.8333, 0.6667, 0.1689], ["N", 0.8333, 0.1667, 0.1689], ["Ga", 0.0, 0.5, 0.2082], ["Ga", 0.1667, 0.8333, 0.2082], ["Ga", 0.0, 0.0, 0.2082], ["Ga", 0.1667, 0.3333, 0.2082], ["Ga", 0.3333, 0.6667, 0.2082], ["Ga", 0.3333, 0.1667, 0.2082], ["Ga", 0.5, 0.5, 0.2082], ["Ga", 0.6667, 0.8333, 0.2082], ["Ga", 0.5, 0.0, 0.2082], ["Ga", 0.6667, 0.3333, 0.2082], ["Ga", 0.8333, 0.6667, 0.2082], ["Ga", 0.8333, 0.1667, 0.2082], ["N", 0.1667, 0.6667, 0.221], ["N", 0.3333, 1.0, 0.221], ["N", 0.1667, 0.1667, 0.221], ["N", 0.3333, 0.5, 0.221], ["N", 0.5, 0.8333, 0.221], ["N", 0.5, 0.3333, 0.221], ["N", 0.6667, 0.6667, 0.221], ["N", 0.8333, 1.0, 0.221], ["N", 0.6667, 0.1667, 0.221], ["N", 0.8333, 0.5, 0.221], ["N", 0.0, 0.8333, 0.221], ["N", 1.0, 0.3333, 0.221], ["H", 0.3333, 1.0, 0.2414], ["H", 0.1667, 0.1667, 0.2414], ["H", 0.3333, 0.5, 0.2414], ["H", 0.5, 0.8333, 0.2414], ["H", 0.6667, 0.6667, 0.2414], ["H", 0.6667, 0.1667, 0.2414], ["H", 0.8333, 0.5, 0.2414], ["H", 0.0, 0.8333, 0.2414], ["H", 1.0, 0.3333, 0.2414], ["O", 0.4247, 0.8559, 0.8149], ["Ca", 0.1086, 0.9679, 0.6724], ["Al", 0.8404, 0.5057, 0.6111], ["O", 0.1873, 0.3424, 0.6005], ["Al", 0.1596, 0.6867, 0.6915], ["Al", 0.0032, 0.6562, 0.9503], ["O", 0.863, 0.2096, 0.6605], ["O", 0.5298, 0.413, 0.7227], ["O", 0.385, 0.8494, 0.7615], ["Al", 0.0279, 0.3664, 0.9508], ["Ca", 0.3504, 0.8189, 0.8612], ["O", 0.1695, 0.5936, 0.8511], ["O", 0.0692, 0.399, 0.9176], ["O", 0.3272, 0.6383, 0.6014], ["O", 0.1981, 0.3734, 0.8221], ["O", 0.1001, 0.2637, 0.7733], ["O", 0.3951, 0.4105, 0.773], ["Ca", 0.7583, 0.7588, 0.7173], ["O", 0.4621, 0.4876, 0.9674], ["Ca", 0.5609, 0.7129, 0.8872], ["Al", 0.2656, 0.5084, 0.8462], ["O", 0.7807, 0.0192, 0.9064], ["Ca", 0.9128, 0.6569, 0.7817], ["Al", 0.991, 0.8295, 0.6074], ["O", 0.0009, 0.9973, 0.9589], ["O", 0.7678, 0.9705, 0.7083], ["O", 0.8244, 0.1449, 0.5994], ["Ca", 0.0311, 0.661, 0.8358], ["Ca", 0.9563, 0.1863, 0.8104], ["O", 0.0271, 0.0156, 0.8271], ["Ca", 0.4619, 0.0113, 0.6761], ["O", 0.7554, 0.1754, 0.7905], ["O", 0.2205, 0.9118, 0.848], ["O", 0.1303, 0.0447, 0.8927], ["Al", 0.7557, 0.0261, 0.8714], ["O", 0.3532, 0.1195, 0.7718], ["Ca", 0.6738, 0.1447, 0.6293], ["O", 0.1662, 0.349, 0.9658], ["O", 0.8633, 0.2213, 0.9623], ["O", 0.5186, 0.9977, 0.96], ["Al", 0.3419, 0.492, 0.613], ["O", 0.9734, 0.9706, 0.5977], ["Ca", 0.7369, 0.8138, 0.6436], ["Ca", 0.3489, 0.5587, 0.6816], ["Al", 0.8641, 0.6303, 0.8907], ["O", 0.9726, 0.7904, 0.8706], ["O", 0.289, 0.4424, 0.7216], ["Al", 0.9066, 0.8558, 0.8418], ["O", 0.3193, 0.1926, 0.9633], ["O", 0.6866, 0.3585, 0.5994], ["O", 0.7884, 0.4335, 0.7042], ["O", 0.8916, 0.6905, 0.7389], ["O", 0.4706, 0.9945, 0.6002], ["O", 0.2035, 0.3921, 0.8736], ["O", 0.6619, 0.3606, 0.962], ["Ca", 0.4857, 0.3305, 0.6233], ["Ca", 0.2087, 0.9997, 0.8091], ["O", 0.6597, 0.7888, 0.9624], ["Ca", 0.2707, 0.6235, 0.74], ["O", 0.8673, 0.1798, 0.8547], ["O", 0.5207, 0.0816, 0.7194], ["O", 0.5765, 0.9191, 0.8662], ["O", 0.165, 0.5778, 0.6658], ["Al", 0.451, 0.4935, 0.7385], ["Al", 0.2461, 0.4598, 0.906], ["O", 0.7317, 0.6581, 0.6749], ["O", 0.494, 0.5078, 0.5973], ["O", 0.1579, 0.8497, 0.5974], ["Al", 0.4315, 0.2811, 0.7893], ["Ca", 0.6625, 0.5862, 0.9452], ["O", 0.7866, 0.8848, 0.8596], ["Ca", 0.6079, 0.4113, 0.6818], ["O", 0.867, 0.6645, 0.9659], ["Al", 0.1611, 0.9161, 0.8796], ["O", 0.8512, 0.6628, 0.5961], ["Ca", 0.9944, 0.1693, 0.6259], ["O", 0.3554, 0.6442, 0.9083], ["Al", 0.2955, 0.7543, 0.791], ["Al", 0.3221, 0.9939, 0.6134], ["O", 0.9528, 0.7992, 0.6402], ["Al", 0.9047, 0.5456, 0.7287], ["Ca", 0.182, 0.683, 0.6269], ["O", 0.8449, 0.511, 0.646], ["Ca", 0.6918, 0.4643, 0.8334], ["Ca", 0.5892, 0.8089, 0.8273], ["O", 0.1414, 0.767, 0.7947], ["O", 0.1649, 0.8078, 0.9614], ["Ca", 0.9354, 0.4102, 0.6775], ["O", 0.3288, 0.3735, 0.9191], ["O", 0.5327, 0.6765, 0.7339], ["O", 0.0694, 0.5699, 0.7183], ["O", 0.3742, 0.2374, 0.8223], ["Al", 0.7866, 0.3461, 0.7878], ["O", 0.3323, 0.7885, 0.7023], ["O", 0.3808, 0.4642, 0.6456], ["Ca", 0.5217, 0.0546, 0.7896], ["O", 0.4469, 0.6211, 0.8482], ["Ca", 0.6606, 0.1976, 0.9401], ["O", 0.27, 0.8997, 0.9031], ["O", 0.6107, 0.3247, 0.7886], ["O", 0.2771, 0.9278, 0.6455], ["O", 0.5416, 0.2214, 0.6537], ["Ca", 0.6255, 0.2921, 0.7371], ["Ca", 0.178, 0.2134, 0.7359], ["O", 0.734, 0.6659, 0.9028], ["O", 0.9218, 0.0048, 0.6599], ["Ca", 0.193, 0.0146, 0.936], ["Ca", 0.9022, 0.9087, 0.9012], ["O", 0.9769, 0.65, 0.9167], ["O", 0.0221, 0.514, 0.9645], ["O", 0.8281, 0.7073, 0.8213], ["O", 0.0361, 0.7346, 0.6835], ["O", 0.3285, 0.1449, 0.6], ["O", 0.1905, 0.0551, 0.7113], ["Ca", 0.8022, 0.9995, 0.9492], ["Al", 0.8004, 0.0435, 0.6761], ["Ca", 0.206, 0.2076, 0.8542], ["Ca", 0.3002, 0.9727, 0.7359], ["Ca", 0.5566, 0.9018, 0.7273], ["Al", 0.3206, 0.3462, 0.9525], ["O", 0.9964, 0.5196, 0.5995], ["O", 0.2666, 0.5827, 0.7841], ["Ca", 0.9795, 0.3915, 0.8738], ["Ca", 0.3472, 0.8092, 0.9328], ["Al", 0.8861, 0.6652, 0.6638], ["O", 0.871, 0.4718, 0.8123], ["Al", 0.2382, 0.4103, 0.788], ["O", 0.6365, 0.9478, 0.6578], ["O", 0.8478, 0.4387, 0.7577], ["O", 0.83, 0.4943, 0.8692]]}, "definitions": "The barrier for holes is the channel's valence edge less the insulator's, and that for electrons is the insulator's conduction edge less the channel's. By our own rule, the glass's valence edge passes over one filled level for every 20 anions, which in oxides usually puts it 0.2 to 0.7 eV under the highest, and with nitrogen can put it further. Its conduction edge passes over up to as many empty levels that are spread over fewer than ten atoms.", "run_times": ["r²SCAN and HSE06 on the channel's crystal (4 atoms): 11 s on 16 vCPUs (Intel Xeon).", "melt, quench and vibrations of the glass with PET-MAD, 6 runs (121 atoms): 2,445 to 3,901 s each on 4 vCPUs (AMD EPYC).", "r²SCAN relaxation of the glass in the DFT code, 6 runs (121 atoms): 90 to 848 s each on 16 vCPUs (AMD EPYC).", "levels of the glass in the DFT code, once with HSE06 and twice with dielectric-dependent PBE0, 6 runs (121 atoms): 281 to 535 s each on 16 vCPUs (AMD EPYC, Intel Xeon).", "melt and quench of the insulator on the channel with PET-MAD, 10 runs (298 atoms): 1,036 to 2,084 s each on 16 vCPUs (AMD EPYC, Intel Xeon).", "r²SCAN relaxation of the stack in the DFT code, 10 runs (388 atoms): 437 to 1,023 s each on 16 vCPUs (Intel Xeon)."]}